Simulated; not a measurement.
{"formula": "CdBeS2", "space_group": "I-42d", "property": "self-trapping of a carrier as a small polaron", "of": {"carrier": "hole"}, "method": {"name": "r²SCAN supercell at one k-point, searched from several distortions in PBEsol, with the carrier's self-interaction avoided by taking its energy from an orbital of the distorted, neutral cell and its forces from a run with a twentieth of it, and corrected for the cell's size", "program": "VASP 6.6.1, with our DFT code for the permittivities, and pydefect 0.10.1 for the correction", "known_error": "In 34 cases in oxides and halides, of which only three were free holes, it agreed with measurement on whether a carrier traps itself."}, "notes": ["A starting distortion around a single atom was calculated for S, and for no other element.", "The remaining notes are on the crystal's structure and ground state.", "The gap in r²SCAN is typically 20 to 30% too narrow, by our tests."], "structure": {"cell": {"a": 5.47, "c": 10.183}, "sites": [["Cd", "4a", 0, 0, 0], ["Be", "4b", 0, 0, 0.5], ["S", "8d", 0.3137, 0.25, 0.125]], "relaxed_in": "r²SCAN", "starting_structure": "a calculated one from the Alexandria database"}, "values": {"trapping_energy_eV": 0.0}, "ground_state": {"method": "r²SCAN", "program": "our DFT code", "energy_above_hull_meV_per_atom": 36, "magnetic_order": "none"}, "notes_on_the_results": {"notes": ["The supercell has 48 atoms, and its images lie 10.0 Å apart. In that cell, at one mean-value k-point, away from Γ, VASP relaxed three starting distortions with PBEsol, and then with r²SCAN the lowest that stayed localised and the likeliest that didn't. In r²SCAN, at that k-point, the undistorted cell's highest filled orbital is 86% on S and 11% on Cd, counting only what lies within spheres about the atoms.", "No self-trapped hole was found. Held on a pair of S that were 3.41 Å apart, it costs 0.30 eV more than a free hole at the valence-band top, and is on the verge of spreading out. So the trapping energy is given as 0. A large polaron, wider than the cell, isn't ruled out."]}, "run_times": {"this_property": ["Our DFT code, r²SCAN single point (8 atoms, 75 k-points): 7 s on 4 vCPUs (Intel Xeon).", "Our DFT code, r²SCAN DFPT Γ-point phonons, permittivity and Born charges with their ground state (8 atoms, 5×5×5 k-mesh, further k-points of its own for the field's response): 19 s on 16 vCPUs (AMD EPYC).", "pydefect, finite-size charge corrections, 5 runs: 2 to 5 s each on 4 vCPUs (Intel Xeon), summing to 15 s."]}}